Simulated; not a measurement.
{"property": "hyperfine couplings of a paramagnetic defect, as ESR and ENDOR would see them", "host": "quartz-type GeO₂", "formula": "GeO2", "defect": "Al on a site of Ge next to Y on a site of Ge", "symbol": "Al_Ge–Y_Ge", "charge": -1, "spin_S": "1/2", "method": "Every coupling is calculated by DFT, and not measured, in the plane-wave PAW program VASP 6.6.1 (a patched build), with the tensors as in Szász, Hornos, Marsman and Gali (Phys. Rev. B 88, 075202). Each is under its method's name: the screened hybrid HSE06; DD-PBE0, an unscreened hybrid with a share of 1/ε∞ = 0.339 of exact exchange (with ε∞ from r²SCAN in our DFT code); the meta-GGA r²SCAN; or the GGA PBEsol. With less exact exchange a trapped carrier tends to spread further. The cell has 126 sites, on r²SCAN's lattice from our DFT code, with the Γ point alone, a cutoff of 400 eV and the PAW files Al_GW, Ge_d_GW, O and Y_sv. The starting structure and the spin came from an earlier search over sites, shapes and spins, in r²SCAN and HSE06 in our DFT code. HSE06 relaxed it at that spin, aiming at forces under 0.05 eV/Å. Each method was then made self-consistent at that one structure and spin, from HSE06's orbitals. The contact term includes VASP's perturbative term for the core's polarisation at O, which VASP finds with a GGA's potential in every method. It leaves out the frozen core's polarisation at Al, Ge and Y. The calculation is scalar-relativistic, with no spin–orbit coupling, and so has no g shift and no orbital term. It has no vibrations either. Nuclear spins, moments and abundances are from EasySpin's table, after Stone (IAEA INDC(NDS)-0658 and 0650).", "lab_check": "For nuclei other than transition-metal guests' own, the method passed its check against 73 measured couplings of 45 centres: HSE06's median error in a coupling's size was 7%, with 65 within 30%. DD-PBE0's was 7%, r²SCAN's 10% and PBEsol's 19%. HSE06's median error in 16 measured quadrupole couplings' sizes was 8%, and 58 of 71 centres had the point group of their source's model. Signs weren't checked, and many of the measured values were read from abstracts or from others' tables. Another 8 measured centres have no finished calculation.", "known_error": "In tests in HSE06 on a few centres, the largest coupling of the atom with the most spin changed by up to 7% in a cell twice as large (5 centres, in SiC, AlN, Si₃N₄ and HfO₂), by up to 3% with a higher cutoff and finer grids (9 centres), and by under 1% when relaxed further (10). In the first two of those tests, weaker couplings changed by up to 11% and 6%. All of those were at the Γ point. For five more centres in smaller cells of InGaZnO₄, In₂O₃ and ZnO, three of them at a mean-value point, the higher cutoff and finer grids changed none by over 4%. In narrower gaps the spin reaches further, and the errors are larger: for Se⁺ in Si, in PBEsol, 512 sites on a mesh changed the nearest Si's coupling by about 20%, and a weaker one by over a factor of two. Each PAW file was tested on a few small radicals or free ions, against all-electron X2C in PySCF in the same functional, with the coupling's operator by our own code. Each isotope below has VASP's error in a for the worst test with s-like spin, and for the worst with pure p or d spin, whose a comes from polarisation alone, where there was such a test. Those errors are percentages of the all-electron HSE06 value, and a positive one lies on the side away from zero. With p or d spin, much of r²SCAN's and PBEsol's difference from HSE06 in a is this error in the core's treatment, so b and the atoms' spins compare the functionals more fairly. The field gradients weren't tested in that way. Quadrupole couplings of B, Zn, Ga, Ge and In may be somewhat off. Searching 61 defects again, with three times the random moves, found a lower state at 7 of their 183 stable charges (4%).", "definitions": "Couplings are for H = S·A·I, with the state's whole spin S, and include the sign of the isotope's magnetic moment. The isotropic part a is the contact term. The axial part b is half of the dipolar principal value of largest size, so an axial tensor has a + 2b along its axis and a − b across it. At g = 2, 28.0 MHz splits a line by 1 mT. Vzz is the electric field gradient's principal value of largest size, and η is |Vxx − Vyy|/|Vzz|. In the methods other than HSE06, b and Vzz are from the principal values whose axes lie nearest to HSE06's. An atom's spin is the net spin, in electrons, of all the space that is nearer to it than to any other atom, so a vacancy's is shared among its neighbours. The parts by angular momentum are those within its PAW sphere, which misses much of a diffuse orbital and can take in some of a neighbour's. Places are in Å from the defect's middle. They and the axes are in the Cartesian frame of the primitive cell below. A small v is a vacancy.", "notes": ["The quadrupole coupling of Al may be somewhat too small, through its PAW file."], "structure_in_HSE06": {"in_words": "One Al lies 0.47 Å from a 4-fold site of Ge, with 4 O at 1.72 to 1.81 Å. One Y lies on a 4-fold site of Ge, with 4 O at 2.07 to 2.22 Å. Those two atoms are 3.50 Å apart.", "atoms_as_element_x_y_z_spin": ["Al -0.94 1.02 1.07 -0.01", "Y 0.94 -1.02 -1.07 0.00", "O -1.94 2.20 0.31 0.04", "O -1.68 -0.51 1.33 0.00", "O 0.19 1.26 2.35 0.06", "O 0.30 0.93 -0.25 0.90", "O 0.76 -2.35 0.51 0.00", "O 2.91 -0.86 -1.70 0.00", "O 0.03 -1.96 -2.68 0.00"]}, "spin_on_all_atoms_by_element": {"HSE06": {"Al": -0.01, "Ge": 0.0, "O": 1.01, "Y": 0.0}, "DD-PBE0": {"Al": -0.01, "Ge": 0.0, "O": 1.01, "Y": 0.0}, "r²SCAN": {"Al": -0.01, "Ge": 0.0, "O": 1.02, "Y": 0.0}, "PBEsol": {"Al": -0.01, "Ge": 0.0, "O": 1.01, "Y": 0.0}}, "isotopes": {"²⁷Al": {"I": "5/2", "γ/2π_MHz/T": 11.103, "Q_barn": 0.1466, "natural_abundance_percent": 100.0, "tests_on_radicals": {"with s-like spin": {"all_electron_a_in_HSE06_MHz": 640, "VASP's_error_percent": {"HSE06": -1, "r²SCAN": -5, "PBEsol": 0}}, "with pure p spin": {"all_electron_a_in_HSE06_MHz": -118, "VASP's_error_percent": {"HSE06": 4, "r²SCAN": 11, "PBEsol": -4}}, "VASP's_error_in_b_in_HSE06_percent": 0}}, "⁸⁹Y": {"I": "1/2", "γ/2π_MHz/T": -2.095, "natural_abundance_percent": 100.0, "tests_on_radicals": {"with pure d spin": "none", "with s-like spin": {"all_electron_a_in_HSE06_MHz": -782, "VASP's_error_percent": {"HSE06": 3, "r²SCAN": 4, "PBEsol": 3}}, "VASP's_error_in_b_in_HSE06_percent": 8}}, "¹⁷O": {"I": "5/2", "γ/2π_MHz/T": -5.774, "Q_barn": -0.0256, "natural_abundance_percent": 0.038, "tests_on_radicals": {"with s-like spin": {"all_electron_a_in_HSE06_MHz": -275, "VASP's_error_percent": {"HSE06": 3, "r²SCAN": 15, "PBEsol": 6}}, "with pure p spin": {"all_electron_a_in_HSE06_MHz": -58.8, "VASP's_error_percent": {"HSE06": 5, "r²SCAN": 69, "PBEsol": 19}}, "VASP's_error_in_b_in_HSE06_percent": 2}}, "⁷³Ge": {"I": "9/2", "γ/2π_MHz/T": -1.49, "Q_barn": -0.19, "natural_abundance_percent": 7.73, "tests_on_radicals": {"with s-like spin": {"all_electron_a_in_HSE06_MHz": -209, "VASP's_error_percent": {"HSE06": -3, "r²SCAN": -4, "PBEsol": 0}}, "with pure p spin": {"all_electron_a_in_HSE06_MHz": -60.2, "VASP's_error_percent": {"HSE06": -12, "r²SCAN": -18, "PBEsol": 1}}, "VASP's_error_in_b_in_HSE06_percent": -1}}}, "about_the_shells": "No symmetry was imposed on the runs. The approximate point group has those of the crystal's operations that keep the nearby atoms within 0.07 Å (0.2 Å in a flexible network, if its bonds match), and the main spins and their couplings within 15%, in HSE06 or on a mesh if one was run. Spins and tensors are averaged over it, since the supercell and its k-point often have less symmetry than the defect. Where they split like nuclei by more than that, the group found is too low. A shell is the nuclei of one element that lie about as far from the defect's middle and whose principal values match within about 5% of the largest, by symmetry or by chance. Its values are their mean, and its place, neighbours and axis are those of one of them. Only the defect's own atoms, those with the most spin and the most strongly coupled are given, and none that lies nearly as close to the defect's image in the next cell. The values are for one frozen structure, whose spin can be gathered on fewer atoms than ESR finds. A real centre that hops or tunnels between like distortions shows their average, and one on another of the host's sites may differ.", "approximate_point_group": "C1", "shells": [{"nucleus": "²⁷Al", "count": 1, "role": "the defect's own", "place_Å": "-0.94 1.02 1.07", "from_the_nearest_atom_with_the_most_spin_Å": 1.81, "neighbours": "4 O at 1.72 to 1.81 Å", "spin_on_each_atom": {"HSE06": -0.009, "DD-PBE0": -0.008, "r²SCAN": -0.011, "PBEsol": -0.009}, "spin_in_its_sphere_in_HSE06": {"s": -0.003, "p": -0.007, "d": -0.002}, "isotropic_a_MHz": {"HSE06": -28.4, "DD-PBE0": -28.3, "r²SCAN": -29.9, "PBEsol": -28.8}, "axial_b_MHz": {"HSE06": 1.33, "DD-PBE0": 1.34, "r²SCAN": 1.06, "PBEsol": 0.86}, "principal_values_in_HSE06_MHz": [-30.0, -29.4, -25.7], "axis_of_b_in_HSE06": "-0.67 0.04 0.74", "quadrupole_coupling_eQVzz/h_MHz": {"HSE06": 12.3, "DD-PBE0": 12.6, "r²SCAN": 11.4, "PBEsol": 10.9}, "η_in_HSE06": 0.52}, {"nucleus": "⁸⁹Y", "count": 1, "role": "the defect's own", "place_Å": "0.94 -1.02 -1.07", "from_the_nearest_atom_with_the_most_spin_Å": 2.22, "neighbours": "4 O at 2.07 to 2.22 Å", "spin_on_each_atom": {"HSE06": -0.002, "DD-PBE0": -0.002, "r²SCAN": -0.004, "PBEsol": -0.003}, "spin_in_its_sphere_in_HSE06": {"s": -0.002, "p": 0.001, "d": -0.007, "f": 0.001}, "isotropic_a_MHz": {"HSE06": 7.99, "DD-PBE0": 8.35, "r²SCAN": 7.92, "PBEsol": 7.16}, "axial_b_MHz": {"HSE06": -1.55, "DD-PBE0": -1.46, "r²SCAN": -1.86, "PBEsol": -2.27}, "principal_values_in_HSE06_MHz": [9.63, 9.44, 4.9], "axis_of_b_in_HSE06": "0.66 0.00 0.75"}, {"nucleus": "¹⁷O", "count": 1, "role": "the one with the most spin in HSE06", "place_Å": "0.30 0.93 -0.25", "neighbours": "1 Al at 1.81 Å and 1 Y at 2.22 Å", "spin_on_each_atom": {"HSE06": 0.896, "DD-PBE0": 0.924, "r²SCAN": 0.838, "PBEsol": 0.723}, "spin_in_its_sphere_in_HSE06": {"s": 0.011, "p": 0.694}, "isotropic_a_MHz": {"HSE06": -38.4, "DD-PBE0": -44.0, "r²SCAN": -87.7, "PBEsol": -20.8}, "core's_part_of_a_in_HSE06_MHz": 108, "axial_b_MHz": {"HSE06": -129, "DD-PBE0": -132, "r²SCAN": -122, "PBEsol": -103}, "principal_values_in_HSE06_MHz": [-297, 91.4, 90.2], "axis_of_b_in_HSE06": "0.69 -0.12 0.71", "quadrupole_coupling_eQVzz/h_MHz": {"HSE06": -15.9, "DD-PBE0": -16.4, "r²SCAN": -14.9, "PBEsol": -12.4}, "η_in_HSE06": 0.17}, {"nucleus": "¹⁷O", "count": 1, "place_Å": "0.19 1.26 2.35", "from_the_nearest_atom_with_the_most_spin_Å": 2.62, "neighbours": "1 Ge at 1.71 Å and 1 Al at 1.72 Å", "spin_on_each_atom": {"HSE06": 0.059, "DD-PBE0": 0.044, "r²SCAN": 0.087, "PBEsol": 0.13}, "spin_in_its_sphere_in_HSE06": {"s": 0.002, "p": 0.053}, "isotropic_a_MHz": {"HSE06": -9.19, "DD-PBE0": -9.71, "r²SCAN": -13.3, "PBEsol": -5.92}, "core's_part_of_a_in_HSE06_MHz": 8.87, "axial_b_MHz": {"HSE06": -10.7, "DD-PBE0": -8.37, "r²SCAN": -15.2, "PBEsol": -20.6}, "principal_values_in_HSE06_MHz": [-30.6, 1.61, 1.45], "axis_of_b_in_HSE06": "-0.43 0.13 0.89", "quadrupole_coupling_eQVzz/h_MHz": {"HSE06": -5.56, "DD-PBE0": -5.72, "r²SCAN": -5.14, "PBEsol": -4.8}, "η_in_HSE06": 0.15}, {"nucleus": "¹⁷O", "count": 1, "place_Å": "-1.94 2.20 0.31", "from_the_nearest_atom_with_the_most_spin_Å": 2.63, "neighbours": "1 Al at 1.72 Å and 1 Ge at 1.72 Å", "spin_on_each_atom": {"HSE06": 0.035, "DD-PBE0": 0.028, "r²SCAN": 0.05, "PBEsol": 0.073}, "spin_in_its_sphere_in_HSE06": {"p": 0.033}, "isotropic_a_MHz": {"HSE06": -0.34, "DD-PBE0": -0.85, "r²SCAN": -2.77, "PBEsol": 0.04}, "core's_part_of_a_in_HSE06_MHz": 5.54, "axial_b_MHz": {"HSE06": -6.81, "DD-PBE0": -5.65, "r²SCAN": -9.13, "PBEsol": -11.8}, "principal_values_in_HSE06_MHz": [-14.0, 6.53, 6.41], "axis_of_b_in_HSE06": "0.61 -0.59 -0.53", "quadrupole_coupling_eQVzz/h_MHz": {"HSE06": -6.26, "DD-PBE0": -6.35, "r²SCAN": -5.97, "PBEsol": -5.8}, "η_in_HSE06": 0.27}, {"nucleus": "⁷³Ge", "count": 1, "place_Å": "0.93 2.73 2.78", "from_the_nearest_atom_with_the_most_spin_Å": 3.58, "neighbours": "4 O at 1.71 to 1.75 Å", "spin_on_each_atom": {"HSE06": -0.001, "DD-PBE0": -0.001, "r²SCAN": -0.001, "PBEsol": 0.0}, "spin_in_its_sphere_in_HSE06": {"s": -0.001, "p": -0.001, "d": 0.001}, "isotropic_a_MHz": {"HSE06": 1.87, "DD-PBE0": 1.5, "r²SCAN": 2.99, "PBEsol": 3.64}, "axial_b_MHz": {"HSE06": 0.04, "DD-PBE0": 0.04, "r²SCAN": 0.04, "PBEsol": 0.06}, "principal_values_in_HSE06_MHz": [1.95, 1.85, 1.82], "quadrupole_coupling_eQVzz/h_MHz": {"HSE06": 22.7, "DD-PBE0": 23.5, "r²SCAN": 21.3, "PBEsol": 20.0}, "η_in_HSE06": 0.15}, {"nucleus": "⁷³Ge", "count": 1, "place_Å": "-1.64 3.20 -1.05", "from_the_nearest_atom_with_the_most_spin_Å": 3.09, "neighbours": "4 O at 1.72 to 1.75 Å", "spin_on_each_atom": {"HSE06": -0.002, "DD-PBE0": -0.002, "r²SCAN": -0.002, "PBEsol": -0.001}, "spin_in_its_sphere_in_HSE06": {"p": -0.001}, "isotropic_a_MHz": {"HSE06": 0.5, "DD-PBE0": 0.53, "r²SCAN": 0.54, "PBEsol": 0.65}, "axial_b_MHz": {"HSE06": -0.07, "DD-PBE0": -0.07, "r²SCAN": -0.09, "PBEsol": -0.11}, "principal_values_in_HSE06_MHz": [0.58, 0.55, 0.35], "axis_of_b_in_HSE06": "0.73 -0.63 0.28", "quadrupole_coupling_eQVzz/h_MHz": {"HSE06": 23.3, "DD-PBE0": 24.1, "r²SCAN": 21.8, "PBEsol": 21.1}, "η_in_HSE06": 0.69}], "agreement_between_methods": {"about": "Each is against HSE06. The overlap is 1 − Σ|s − s′|/Σ(|s| + |s′|) over all atoms, and is 1 where their spins are the same. The counts and the mean are over the shells above that have a principal value of 5 MHz or more in HSE06, and the mean is of the changes' sizes, in the principal value whose axis lies nearest to that of HSE06's largest.", "DD-PBE0": {"overlap_of_the_atoms'_spins": 0.97, "shells_with_the_same_sign_of_a": "5 of 5", "same_strongest_shell": true, "mean_change_in_the_largest_principal_value_percent": 7}, "r²SCAN": {"overlap_of_the_atoms'_spins": 0.94, "shells_with_the_same_sign_of_a": "5 of 5", "same_strongest_shell": true, "mean_change_in_the_largest_principal_value_percent": 22}, "PBEsol": {"overlap_of_the_atoms'_spins": 0.83, "shells_with_the_same_sign_of_a": "4 of 5", "same_strongest_shell": true, "mean_change_in_the_largest_principal_value_percent": 30}}, "host_crystal": {"space_group": "P3_121", "primitive_cell_Å": ["4.9873 0.0000 0.0000", "-2.4936 4.3191 0.0000", "0.0000 0.0000 5.6746"], "supercell_matrix": [[0, 1, -2], [2, -1, 0], [-3, -2, 0]], "nearest_image_Å": 12.4}, "run_times": ["a rough start in PBEsol or PBEsol+U, an HSE06 relaxation, and the couplings in HSE06 and then in the three other methods, in VASP (126 atoms): 7,180 s on 16 vCPUs (AMD EPYC)."]}